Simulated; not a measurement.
{"formula": "NpB12", "space_group": "Fm-3m", "property": "Bader charges", "method": {"name": "r²SCAN, with Bader's analysis of the density", "program": "our DFT code", "known_error": "In our tests on over 100 crystals, our DFT code's and VASP's mean charges of an element differed by 0.01 e in the median, and by about 0.3 e at most, in perchlorates, where our DFT code's match a calculation with all the electrons."}, "notes": ["A Bader charge is not an oxidation state: in a salt it's usually smaller, and in an alloy it also counts how the atoms share the space.", "Our own script averages the atoms' charges, and gives any maximum of the density on a bond between two like atoms of a non-metal or metalloid to those atoms.", "Electrons between the atoms, as in an electride, count as an atom's unless the density has a maximum there.", "The values leave out spin–orbit coupling.", "The remaining notes are on the crystal's structure and ground state.", "A partly filled 5f shell has several states in r²SCAN, and a calculation can end in one that is up to 0.1 eV per atom above the lowest, with another gap and another ranking of the magnetic orders. In our tests, r²SCAN's volumes for metals with moments on uranium, plutonium or americium ran from 6% too small to 15% too large.", "The ground state's moments on neptunium are the spins alone, without the orbital moments that spin–orbit coupling brings. The real moments on neptunium, and their order, may be quite different, and in many such metals they vanish.", "DFT can miss strong correlation in the 5f bands of neptunium, so the real states at the Fermi level may be quite different.", "r²SCAN can give a metal moments that are too large, or that the real one lacks, and can choose the wrong order."], "values": {"mean_charges_e": {"Np": 1.76, "B": -0.15}, "mean_basin_volumes_Å3": {"Np": 16.0, "B": 7.4}}, "structure": {"cell": {"a": 7.484}, "sites": [["Np", "4a", 0, 0, 0], ["B", "48i", 0.5, 0.1691, 0.1691]], "relaxed_in": "r²SCAN", "starting_structure": "a calculated one from the Materials Project"}, "ground_state": {"method": "r²SCAN", "program": "our DFT code", "energy_above_hull_meV_per_atom": 0, "magnetic_order": "ferromagnetic"}, "run_times": {"this_property": ["Our DFT code, r²SCAN single point with Bader charges (26 atoms, 500 k-points, spin-polarised): 39 s on 16 vCPUs (AMD EPYC)."]}}